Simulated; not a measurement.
{"formula": "K2GaSb2", "space_group": "Pnma", "property": "spin–orbit splittings at the band edges", "method": {"name": "r²SCAN with spin–orbit coupling", "program": "dft", "known_error": "In our tests on 11 semiconductors with no atom heavier than tellurium, r²SCAN's split-off energies were typically 5% under the measured ones (in Carrier and Wei, arXiv:cond-mat/0403409), while its gaps are usually too narrow, and its spin splittings have had only one test against measurement (Sakano et al., arXiv:1205.3005)."}, "notes": ["The bands, and so the gap, were made self-consistent with spin–orbit coupling, with no atom moved.", "The crystal has an inversion, which with time reversal keeps every level twofold, so no band's spins are split.", "Coordinates of k are in the reciprocal axes of the conventional cell.", "The remaining notes are on the crystal's structure and ground state.", "The gap in r²SCAN+rVV10 is typically 20 to 30% too narrow, by our tests."], "structure": {"cell": {"a": 15.055, "b": 10.28, "c": 9.085}, "sites": [["K", "8d", 0.0159, 0.0275, 0.2269], ["K", "8d", 0.2338, 0.5299, 0.5906], ["Ga", "4c", 0.0941, 0.25, 0.5843], ["Ga", "4c", 0.3209, 0.25, 0.7766], ["Sb", "4c", 0.1517, 0.25, 0.8501], ["Sb", "4c", 0.2016, 0.25, 0.3646], ["Sb", "4c", 0.3714, 0.25, 0.504], ["Sb", "4c", 0.4309, 0.25, 0.9984]], "relaxed_in": "r²SCAN+rVV10", "starting_structure": "a calculated one from the Materials Project"}, "values": {"r²SCAN_gap_without_the_coupling_eV": 1.26, "r²SCAN_gap_with_the_coupling_eV": 1.25, "valence_top_at": "near k = (0, 0.33, 0.5)", "conduction_bottom_at": "Γ", "valence_spin_splitting_meV": 0, "valence_spin_splitting_coefficient_α_eV_Å": 0, "conduction_spin_splitting_meV": 0, "conduction_spin_splitting_coefficient_α_eV_Å": 0}, "ground_state": {"method": "r²SCAN+rVV10", "program": "dft", "energy_above_hull_meV_per_atom": 0, "magnetic_order": "none"}, "notes_on_the_results": {"notes": ["Without the coupling, neither edge is a threefold level that lies clear of the other bands, so no split-off energy is given."]}, "run_times": {"this_property": ["r²SCAN single point (40 atoms, 8 k-points): 47 s on 4 vCPUs (Intel Xeon).", "r²SCAN single point (40 atoms, 36 k-points): 15 s on 16 vCPUs (AMD EPYC).", "r²SCAN single point with band energies, 3 runs (40 atoms, 8 k-points): from 29 s (bands at 34 k-points) to 41 s (bands at 17 k-points) on 16 vCPUs, summing to 1.8 min.", "r²SCAN+SOC single point with band energies (40 atoms, 8 k-points, with a search for the band edges over many further k-points): 94 s on 16 vCPUs (Intel Xeon).", "Together these used 60 vCPU-minutes."]}}